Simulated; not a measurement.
{"property": "core-level binding energies and their shifts (XPS)", "molecule": "TeEt2", "molecule_name": "diethyltellurium", "structure_from": "One conformer of a single free molecule, which r²SCAN+rVV10 in our DFT code relaxed from the learned potential OrbMol's. Some such vapours are largely dimers, and some of these compounds may never have been made.", "series": ["Core levels of compounds of Te, as free molecules, changing the ligands", "Core levels of the compounds MEt2, as free molecules, changing the central atom M"], "definition": "A binding energy is the energy that takes one electron out of that atom's core shell, with the other electrons relaxed and the nuclei held, as in the main line of an X-ray photoelectron spectrum (XPS). It counts from the vacuum level. A shift is this line less the other, so that a positive one is a higher binding energy. Its initial-state part is the change in the depth of the shell's Kohn–Sham level without a hole, and its final-state part is the rest, which is negative where the hole is better screened. Satellites, multiplets and vibrations are left out.", "method": "Plane-wave PAW DFT in VASP 6.6.1, in r²SCAN, HSE06, RPBE and PBEsol, all on that one structure, with a cutoff of 450 eV, real-space projectors, Gaussian smearing of 0.05 eV and a cube 16 Å wide, with the Coulomb kernel cut off. The PAW files are Te, C and H. Each energy is the difference of two self-consistent total energies, with and without the hole (ΔSCF). The hole is spherical and has no spin, and the rest of the core is frozen. The runs have no spin. The electron leaves the molecule. With a hole the bands' fillings are held, with few or no empty bands, so VASP's warnings of too few bands and of their order are expected. The energy is minimised until a step gains under 3 meV, or for at most 40 steps (twice, if those still gain over 30), in PBEsol from the ground state's orbitals, and then in each other functional from the last one's. That aims at the state which grows out of the ground state, though where the hole pulls an empty level down, electrons can drift into it. Charges are Bader's, from critic2, and count the hole's own. They're only a rough guide to a shift, since a hole makes its atom's basin swell, and the border between two atoms of one element moves easily.", "scale": "The calculation gives only differences, so each functional is made to match one measured line of each element, which no shift depends on: Te 3d5/2 at 572.62 eV from the Fermi level in NiTe₂ (as given by Shelke et al., 2025), with HSE06 made to match r²SCAN on TeEt2 gas instead; C 1s at 290.84 eV in CH4 gas (as given by Wang and Chong, 2025). ", "known_errors": "Our lab check was on free molecules. r²SCAN missed 90 measured shifts between two gases or two atoms of one by 0.14 eV on average, or 7% of their mean size (HSE06 by 0.16 eV, RPBE by 0.21 eV and PBEsol by 0.17 eV), and by 0.8 at most, and had the right sign in 86 of the 86 of 0.2 eV or more. That met our own marks. It didn't cover all of this molecule's elements. The scale of Te is set in a metallic crystal, and carries over to other materials less well. On such scales r²SCAN's binding energies of gases were off from measurements by -0.1 to +0.1 eV for Sn, -1.2 to -0.3 eV for Ti, -1.1 to -0.3 eV for Cr, +0.3 to +0.4 eV for Fe and +0.2 to +0.9 eV for Co (at most 0.3%), and no other element was tested. A distance between such a line and another element's has that error too, and shifts between like compounds should be surer. On the molecules by which we chose the PAW files, r²SCAN's shifts differed on average from those of all-electron PySCF, whose whole core relaxes, by 0.27 eV for Te (5%; 3 molecules; 0.68 eV in the final-state part alone) and 0.05 eV for C (1%; 10 molecules; 0.03 eV in the final-state part alone). A line also depends on its structure: bonds 0.02 Å shorter moved one molecule's Hf 4f by 0.22 eV.", "lines": [{"line": "Te 3d5/2", "atom": "Te1", "which_is": "Te bonded to 2 C", "atoms_like_it_with_itself": 1, "bond_lengths_ang": {"C": [2.16, 2.16]}, "binding_energy_eV": {"r²SCAN": 579.3, "HSE06": 579.3, "RPBE": 579.14, "PBEsol": 579.15}, "in_r²SCAN": {"bader_charge_without_and_with_the_hole_e": [0.33, 0.47]}}, {"line": "C 1s", "atom": "C2", "which_is": "C bonded to 3 H and C", "atoms_like_it_with_itself": 2, "bond_lengths_ang": {"H": [1.09, 1.09, 1.09], "C": [1.52]}, "binding_energy_eV": {"r²SCAN": 290.64, "HSE06": 290.64, "RPBE": 290.57, "PBEsol": 290.65}, "shifts": [{"from": "free CH4's C bonded to 4 H", "eV": {"r²SCAN": -0.2, "HSE06": -0.2, "RPBE": -0.27, "PBEsol": -0.19}, "initial-state_part_in_r²SCAN_eV": 0.55, "final-state_part_in_r²SCAN_eV": -0.75}], "in_r²SCAN": {"bader_charge_without_and_with_the_hole_e": [0.0, -1.11]}}, {"line": "C 1s", "atom": "C3", "which_is": "C bonded to 2 H, C and Te", "atoms_like_it_with_itself": 2, "bond_lengths_ang": {"H": [1.09, 1.09], "C": [1.52], "Te": [2.16]}, "binding_energy_eV": {"r²SCAN": 290.51, "HSE06": 290.53, "RPBE": 290.43, "PBEsol": 290.59}, "shifts": [{"from": "free CH4's C bonded to 4 H", "eV": {"r²SCAN": -0.33, "HSE06": -0.31, "RPBE": -0.41, "PBEsol": -0.25}, "initial-state_part_in_r²SCAN_eV": 1.18, "final-state_part_in_r²SCAN_eV": -1.51}], "in_r²SCAN": {"bader_charge_without_and_with_the_hole_e": [-0.22, -1.13]}}], "agreement_of_the_functionals": {"shifts_whose_sign_they_agree_on": 2, "shifts_whose_sign_they_disagree_on": 0, "their_mean_span": "0.12 eV, or 46% of the shifts' mean size"}, "structure": {"about": "In Å. The atoms with lines are numbered.", "atoms": ["Te1 0.00 0.00 0.00", "C2 0.37 2.33 -2.01", "C3 -0.61 1.83 -0.97", "C -1.14 -1.19 -2.63", "C 0.15 -1.15 -1.83", "H -1.95 -1.62 -2.04", "H -1.45 -0.20 -2.95", "H -1.01 -1.80 -3.53", "H 0.97 -0.73 -2.40", "H 0.45 -2.14 -1.49", "H 0.02 3.27 -2.46", "H 1.36 2.51 -1.57", "H 0.50 1.61 -2.83", "H -1.60 1.66 -1.40", "H -0.72 2.54 -0.15"]}, "run_times": ["the ground state of a molecule in VASP, in PBEsol and then RPBE and then r²SCAN and then HSE06 (15 atoms): 169 s on 16 vCPUs (AMD EPYC).", "a core hole of a molecule in VASP, in PBEsol and then RPBE and then r²SCAN and then HSE06, 3 runs (15 atoms): 121 to 313 s each on 16 vCPUs (AMD EPYC, Intel Xeon)."]}